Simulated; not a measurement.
{"formula": "Ba12RhPd5", "space_group": "C2/m", "property": "barrier to an atom's migration", "of": {"atom": "Ba", "mechanism": "interstitial", "path": "the easiest"}, "method": {"name": "r²SCAN+rVV10 in a supercell, on paths from nudged elastic bands in the learned potential PET-MAD", "program": "The DFT code, with UPET 0.3.1 and ASE 3.30 for the paths", "known_error": ""}, "notes": ["The barrier is the least energy, above the lowest form of one isolated interstitial, at which the hops that were found join into an endless path. The energy to make the interstitial, its binding to other defects, and zero-point motion are left out.", "The supercell has 54 atoms and repeats every 13.6 Å, with the crystal's lattice held. The interstitial is neutral, since the crystal is a metal.", "The potential's own figures and the hops' lengths come from structures that the learned potential PET-MAD relaxed and DFT didn't. The potential was trained on r²SCAN.", "The search follows a limited number of forms and hops, and can miss a lower path.", "Fixed settings of the search for hops, unless a run says otherwise: BFGS relaxes the defect's forms to 0.015 eV/Å or for 150 steps, whichever comes first. Each hop is first relaxed halfway along, in up to 5 of the roomiest ways past the atoms in between. Only hops that may bear on a barrier, and a few more, get a band, by one of those ways. Another way gets one only if its middle lies below that band's top, so a lower way can be missed. A band starts with 5 to 9 images between its ends, and has springs of 1 eV/Å² and the improved tangent. FIRE moves it to 0.3 eV/Å or for 25 steps, and then, with its top image climbing and looser limits for the others, to 0.04 eV/Å or for 80 steps. A band that passes a resting place is split there. A top image that hasn't settled is then moved on its own, by BFGS. A hop is given up if its ends relax to other places, if over 0.12 eV/Å is left on its top image, or if an atom jumps over 2.2 Å between images. In a larger cell BFGS relaxes each form and saddle to 0.01 eV/Å or for 110 steps, with a saddle kept from moving along its unstable mode, or along its band if none is found. It counts as lost there if its fastest atom's distance to one of its 4 nearest neighbours changes by over 0.3 Å. Any band still running 120 minutes into the search is stopped, and so is any relaxation at 180 minutes.", "Fixed settings of the denser bands in PET-MAD: up to 12 hops that still have no saddle, and may decide the easiest path or the barrier that was asked for, get such bands from two starts, and keep the lower. Those have 7 to 35 images between their ends, whatever number the run has set, and springs of 5 eV/Å². FIRE moves them whole for up to 250 steps, and only then do their top images climb, by BFGS. They are given up 220 minutes into the search, and in this potential the search's other two limits on time are 180 minutes longer than usual.", "Fixed settings of DFT's correction of a hop: it takes up to 10 quasi-Newton steps, which start from the potential's force constants and move no atom over 0.2 Å. They end once the next is predicted to change the energy by under 0.02 eV, or 0.06 after the last that is allowed, and that change is added. A saddle whose first forces reach 0.15 eV/Å (rms) is also tested by a step off it, if any step is left."], "caution": "Some of these results are doubtful; see the notes after them.", "structure": {"cell": {"a": 7.875, "b": 13.652, "c": 15.061, "beta": 99.91}, "sites": [["Ba", "4i", 0.1288, 0, 0.3853], ["Ba", "4i", 0.2854, 0, 0.8872], ["Ba", "8j", 0.1281, 0.3333, 0.3831], ["Ba", "8j", 0.1982, 0.1612, 0.1128], ["Rh", "2a", 0, 0, 0], ["Pd", "2d", 0, 0.5, 0.5], ["Pd", "4g", 0, 0.3333, 0], ["Pd", "4h", 0, 0.1675, 0.5]], "relaxed_in": "r²SCAN+rVV10", "starting_structure": "a calculated one from the Alexandria database"}, "values": {"barrier_eV": 0.49, "path_crosses_the_crystal": "in the ab plane", "hops_calculated_in_DFT": [{"between": "form B and form A", "atoms_move_by_Å": [2.82, 2.81], "saddle_above_the_lowest_form_eV": 0.47}, {"between": "form B and form A", "length_Å": 4.53, "direction": "along b", "saddle_above_the_lowest_form_eV": 0.49}, {"between": "form A and form A", "atoms_move_by_Å": [2.83, 2.83], "saddle_above_the_lowest_form_eV": 0.49}, {"between": "form B and form D", "length_Å": 2.47, "saddle_above_the_lowest_form_eV": 0.51}, {"between": "form A and form D", "length_Å": 2.46, "saddle_above_the_lowest_form_eV": 0.52}, {"between": "form A and form A", "length_Å": 4.52, "direction": "in the ab plane", "saddle_above_the_lowest_form_eV": 0.53}, {"between": "form A and form D", "atoms_move_by_Å": [4.04, 2.81], "saddle_above_the_lowest_form_eV": 0.54}, {"between": "form A and form A", "atoms_move_by_Å": [2.9, 2.81], "saddle_above_the_lowest_form_eV": 0.54}, {"between": "form B and form A", "atoms_move_by_Å": [2.91, 2.83], "saddle_above_the_lowest_form_eV": 0.55}, {"between": "form B and form A", "atoms_move_by_Å": [2.9, 2.82], "saddle_above_the_lowest_form_eV": 0.57}, {"between": "form A and form D", "atoms_move_by_Å": [4.03, 2.81], "saddle_above_the_lowest_form_eV": 0.61}, {"between": "form A and form C", "length_Å": 3.38, "saddle_above_the_lowest_form_eV": 0.63}, {"between": "form C and form D", "length_Å": 3.63, "saddle_above_the_lowest_form_eV": 0.64}, {"between": "form C and form D", "length_Å": 3.62, "saddle_above_the_lowest_form_eV": 0.64}, {"between": "form A and form C", "length_Å": 3.45, "direction": "in the ac plane", "saddle_above_the_lowest_form_eV": 0.65}], "energy_above_the_lowest_form_eV": {"form B": 0.0, "form A": 0.01}, "neighbours_of_the_moving_atom": {"at_the_limiting_saddle": "3 Ba at 3.30 to 3.80 Å and 2 Pd at 3.45 to 3.79 Å", "nearest_other_atom_there": "Ba at 3.89 Å", "nearest_Ba_there_had_they_not_moved": "2.43 to 3.58 Å"}, "by_the_learned_potential_alone": {"barrier_without_size_correction_eV": 0.45, "energies_along_the_limiting_hop_without_size_correction_eV": [0.01, 0.11, 0.25, 0.4, 0.43, 0.41, 0.44, 0.45, 0.24, 0.1, 0.0], "limiting_hop_bows_by_Å": 1.0}}, "ground_state": {"method": "r²SCAN+rVV10", "program": "dft", "energy_above_hull_meV_per_atom": 6, "magnetic_order": "none"}, "notes_on_the_results": {"notes": ["As the potential relaxes it in this supercell, without DFT, the interstitial can rest in several forms. Form A is at (0.11, 0.17, 0.81), with 3 Ba at 3.38 to 3.42 Å, 2 Pd at 3.42 Å and 1 Rh at 3.47 Å. Form B, which is 0.01 eV higher, is at (0.40, 0.00, 0.19), with 3 Ba at 3.40 Å, 2 Pd at 3.43 Å and 1 Rh at 3.45 Å. Form C, which is 0.45 eV higher, is at (0.28, 0.17, 0.33), with 3 Pd at 3.31 Å and 4 Ba at 3.35 to 3.63 Å. Form D, which is 0.45 eV higher, is at (0.66, 0.09, 0.25), with 2 Ba at 3.27 to 3.36 Å and 1 Pd at 3.38 Å.", "The barrier isn't corrected for the strain between the defect and its periodic copies, which is often worth 0.1 eV. The potential's correction, from a cell of 324 atoms (23.6 Å), wasn't applied, since its energies shift there against each other by up to 0.28 eV, which is more than strain would explain, so the cell's size may matter more than usual. With the larger cell's energies, the potential's own barrier would go from 0.45 to 0.34 eV. No elastic band was run there, and its forms and saddles were only relaxed again, so one of them may have turned into another.", "On the potential's interstitial and saddle, r²SCAN+rVV10 found forces of 0.06 eV/Å (rms). Relaxing them in r²SCAN+rVV10 moved atoms by up to 0.14 Å. That took 1 step for the interstitial and 1 step for the saddle.", "Of 40 candidate hops, the potential has a finished band for 23. The search dropped 5 of the 40 beforehand, for lying over about 5 eV halfway or for sliding to another resting place. With no correction for the cell's size, it has the limiting hop's top at 0.45 eV. The lowest hops that this calculation left to the potential are one from form B to form C, of 3.41 Å, with its top at 0.53 eV; one from form A to form A, of 4.60 Å along b, at 0.61 eV; one from form B to form A, of 4.58 Å, at 0.64 eV. Those with no finished band include one from form A to form D, of 3.98 Å, whose roughly relaxed middle lies at 0.53 eV.", "Joining hops into one network in all three directions takes 0.84 eV, by a calculation that rests partly on structures which only the potential relaxed. As the potential relaxes it, the path of the 0.84 eV hop bows 2.3 Å, so there may be other ways between its ends, which weren't followed.", "In the supercell the potential has 0.47 eV for the saddle that limits its own easiest path, and on the same structures, with no atom moved, a second potential, PET-OMat, has 0.50 eV."]}, "run_times": {"this_property": ["The learned potential PET-MAD, relaxations and nudged elastic bands for an interstitial's hops, then single points of the smaller cell in PET-OMat (55 atoms, at least 23 paths, minima and saddles relaxed again with 325 atoms): 58 min on 16 vCPUs (AMD EPYC).", "The learned potential PET-MAD, finite-difference Hessian to precondition DFT's steps, 17 runs (55 atoms): 20 to 48 s each on 4 vCPUs, summing to 9.2 min.", "r²SCAN+rVV10 single point, 44 runs (55 atoms, 24 k-points): 73 s to 3.9 min each on 16 vCPUs, summing to 1.8 h.", "Together these used 45 vCPU-hours."]}}